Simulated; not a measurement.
{"formula": "Hg3SbAsS3", "space_group": "P2_1/c", "property": "spin–orbit splittings at the band edges", "method": {"name": "r²SCAN with spin–orbit coupling", "program": "dft", "known_error": "In our tests on 11 semiconductors with no atom heavier than tellurium, r²SCAN's split-off energies were typically 5% under the measured ones (in Carrier and Wei, arXiv:cond-mat/0403409), while its gaps are usually too narrow, and its spin splittings have had only one test against measurement (Sakano et al., arXiv:1205.3005)."}, "notes": ["The bands, and so the gap, were made self-consistent with spin–orbit coupling, with no atom moved.", "The crystal has an inversion, which with time reversal keeps every level twofold, so no band's spins are split.", "Coordinates of k are in the reciprocal axes of the conventional cell.", "The remaining notes are on the crystal's structure and ground state.", "The gap in r²SCAN+rVV10 is typically 20 to 30% too narrow, by our tests."], "values": {"r²SCAN_gap_without_the_coupling_eV": 1.62, "r²SCAN_gap_with_the_coupling_eV": 1.58, "valence_top_at": "zone-boundary point k = (0.5, 0, 0)", "conduction_bottom_at": "near k = (0.17, 0, −0.46)", "valence_spin_splitting_meV": 0, "valence_spin_splitting_coefficient_α_eV_Å": 0, "conduction_spin_splitting_meV": 0, "conduction_spin_splitting_coefficient_α_eV_Å": 0}, "structure": {"cell": {"a": 11.619, "b": 4.4, "c": 19.262, "beta": 125.19}, "sites": [["Hg", "4e", 0.0553, 0.2311, 0.4249], ["Hg", "4e", 0.2029, 0.7137, 0.3127], ["Hg", "4e", 0.2998, 0.135, 0.6813], ["Sb", "4e", 0.409, 0.6885, 0.5514], ["As", "4e", 0.0942, 0.1499, 0.6916], ["S", "4e", 0.1834, 0.6096, 0.5369], ["S", "4e", 0.3114, 0.0644, 0.4306], ["S", "4e", 0.4952, 0.0517, 0.6687]], "relaxed_in": "r²SCAN+rVV10", "starting_structure": "a measured one from the Crystallography Open Database"}, "ground_state": {"method": "r²SCAN+rVV10", "program": "dft", "energy_above_hull_meV_per_atom": 0, "magnetic_order": "none"}, "notes_on_the_results": {"notes": ["Without the coupling, neither edge is a threefold level that lies clear of the other bands, so no split-off energy is given."]}, "run_times": {"this_property": ["r²SCAN single point (32 atoms, 12 k-points): 35 s on 4 vCPUs (Intel Xeon).", "r²SCAN single point (32 atoms, 56 k-points): 22 s on 16 vCPUs (Intel Xeon).", "r²SCAN single point with band energies, 4 runs (32 atoms, 12 k-points): from 26 s (bands at 9 k-points) to 2.3 min (bands at 55 k-points) on 16 vCPUs (Intel Xeon), summing to 4.7 min.", "r²SCAN+SOC single point with band energies (32 atoms, 12 k-points, with a search for the band edges over many further k-points): 1.9 min on 16 vCPUs (Intel Xeon).", "Together these used 1.9 vCPU-hours."]}}